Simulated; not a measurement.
{"formula": "BiB3O6", "space_group": "C2", "property": "the elastic constants, and the bulk, shear and Young's moduli", "method": {"name": "small strains, starting from the crystal as relaxed in revPBE", "program": "our DFT code", "run_in": "revPBE", "as_run": ["Our DFT code strained the relaxed crystal, in revPBE."], "by_quantity": ["bulk modulus: revPBE, Hill's mean"], "in_general": "The cell is strained slightly along each independent direction, its atoms are relaxed, and the elastic constants are read from the stresses, in the ground state's own method and magnetic order. The moduli are Hill's means for a dense polycrystal at 0 K. They say how a perfect crystal gives at first, and nothing of when it yields or breaks. Our DFT code, VASP or ABINIT gives the forces and stresses, and our own scripts fit the constants to them. Outside our DFT code they also relax the atoms, and they correct VASP's stress for its cutoff."}, "notes": ["Our DFT code strained the relaxed crystal, in revPBE."], "caution": "Some of these results are doubtful; see the notes after them.", "values": {"bulk_modulus_in_GPa": 47, "shear_modulus_in_GPa": 23, "Young's_modulus_in_GPa": 60}, "structure": {"cell": {"a": 6.851, "b": 5.765, "c": 6.8, "beta": 103.99}, "sites": [["Bi", "2a", 0, 0, 0], ["B", "2b", 0, 0.7951, 0.5], ["B", "4c", 0.2526, 0.618, 0.3065], ["O", "4c", 0.0938, 0.949, 0.6786], ["O", "4c", 0.1571, 0.6469, 0.4564], ["O", "4c", 0.2183, 0.7335, 0.1221]], "relaxed_in": "revPBE", "starting_structure": "a measured one from the Crystallography Open Database"}, "notes_on_the_results": {"notes": ["Elastic constants in GPa (atoms relaxed under strains of about 1%, x along a and y in the plane of a and b): C₁₁ = 138, C₁₂ = 66.4, C₁₃ = 55.6, C₂₂ = 52.3, C₂₃ = 14.9, C₃₃ = 117, C₄₄ = 6.7, C₅₅ = 52.0, C₆₆ = 61.7, C₁₅ = −40.4, C₂₅ = −5.4, C₃₅ = −57.4, C₄₆ = −7.1.", "A polycrystal, by Hill's mean: bulk modulus 47.1 GPa, shear modulus 23.3 GPa, Young's modulus 60.0 GPa, Poisson's ratio 0.29. The crystal is so anisotropic that the mean is only a rough guide, since Reuss's and Voigt's bounds put the bulk modulus between 29.6 and 64.6 GPa and the shear modulus between 11.1 and 35.5 GPa."]}, "run_times": {"this_calculation": ["Our DFT code, revPBE relaxation in a fixed cell for the elastic constants, 5 runs (10 atoms, 147 k-points): from 10 s (3 steps) to 65 s (10 steps) on 4 vCPUs, summing to 3.9 min.", "Our DFT code, revPBE relaxation in a fixed cell for the elastic constants, 4 runs (10 atoms, 147 k-points): from 12 s to 25 s (both of those: 7 steps) on 16 vCPUs, summing to 83 s.", "Together these used 38 vCPU-minutes."]}}